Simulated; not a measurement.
{"title": "Br₂ breaking the last Ge–Ge back bond of (*Ge)GeBr₃, on Ge(111), with one H on each top Ge atom (after 2 HBr)", "sort": "cleavage of the last back bond", "process": "chemical etching, by neutral molecules or atoms in a vacuum, with no ions, light or solvent", "equation": "(*Ge)GeBr₃ + Br₂(g) → *GeBr + GeBr₄(g)", "notation": "A star marks an atom that is bound to the rest of the solid, a dot a dangling bond, and (g) one molecule or atom in the gas.", "surface": "Ge(111), with one H on each top Ge atom. On the reacting Ge atom, Br took the place of H. The surface had already been through (*Ge)₃GeBr + HBr(g) → (*Ge)₂GeBr₂ + *GeH. Then came (*Ge)₂GeBr₂ + HBr(g) → (*Ge)GeBr₃ + *GeH. Each earlier step gave the lowest such product that a search found, whatever its barrier.", "molecules": ["Br₂, bromine"], "series": [{"series": "A molecule breaks one of a surface atom's bonds (the proton's relay: none; the surface: Ge(111), with one H on each top Ge atom; the site: 1; the bond: to *Ge (a back bond); the atom's end groups: Br₃; the atom's bonds to the solid: 1; the earlier steps: 2 × HBr)", "what_changes": "the etchant", "here": "Br₂"}, {"series": "A molecule breaks one of a surface atom's bonds (the etchant: Br₂; the proton's relay: none; the atom's end groups: Br₃; the atom's bonds to the solid: 1; the earlier steps: 2 × HBr; the kind of bond: one to the solid)", "what_changes": "the surface and its site", "here": "Ge(111), with one H on each top Ge atom; site 1; (*Ge)GeBr₃; bond to *Ge (a back bond)"}, {"series": "A molecule breaks one of a surface atom's bonds (the etchant: Br₂; the proton's relay: none; the surface: Ge(111), with one H on each top Ge atom; the site: 1; the atom's end groups at first: Br; the kind of bond: one to the solid; the earlier steps' gas: HBr)", "what_changes": "the number of earlier steps on that atom", "here": "2, (*Ge)GeBr₃, bond to *Ge (a back bond)"}, {"series": "A molecule breaks one of a surface atom's bonds (the etchant: X₂; the proton's relay: none; the surface: Ge(111), with one H on each top Ge atom; the site: 1; the bond: to *Ge (a back bond); the atom's end groups: X₃; the atom's bonds to the solid: 1; the earlier steps: 2 × HX)", "what_changes": "the halogen X", "here": "Br"}], "method": {"slab": "The slab was cut from the bulk crystal, with 3 bilayers and an H-capped back. The lowest bilayer and its H are held. For this record DFT relaxed all but the 27 held atoms of the slab's 76 (Ge₅₄H₁₉Br₃), in a periodic cell of 12.00 by 12.00 Å at 120° (1.25 nm²) that is 27.5 Å high.", "dft": "Plane-wave PAW DFT, with a cutoff of 510 eV (around which the plane waves fade out), a 2×2 mesh of k-points shifted from Γ by 0.5 and 0.5 of a step, Gaussian smearing of 0.01 eV and a dipole correction. Each gas is one molecule in a box, at the same cutoff. Structures were converged on r²SCAN+rVV10's own forces, to 0.03 eV/Å unless a doubt says otherwise, by our optimiser, in which a learned potential only chooses the next point. Each energy is then a single point with a search for lower electronic states, magnetic ones included. The values in HSE06-D3(BJ), rev-vdW-DF2 and RPBE are such single points on r²SCAN+rVV10's structures, and not those methods' own minima or saddles. RPBE has no dispersion term, so can put a state that dispersion binds, as it does a large adsorbed molecule, far too high.", "search": "Paths were searched with the potential PET-MAD (PET-MAD-S 1.6, learned from r²SCAN without spin), with D3(BJ) added. From 1 choice of reacting atoms it relaxed 80 poses with the bonds half made, tried to climb from 0 of them to saddles, and drove the bonds from 26 other starts, and found 0 paths. 2 of the lowest paths were then tried in DFT. A path, or another reaction altogether, may exist. Beside those counts, a second search from 21 new starts, with another learned potential, offered DFT two further paths. Paths that begin after some other reaction were refused. The lowest product was also sought by a second search, from new starts. In a further try DFT led the etchant to the bond along 1 open line, which PET-MAD had helped to choose. It also started again from 1 saddle of earlier searches, with the product at any like bond now counting. On a line, one of the etchant's atoms was held near points 0.2 Å apart while the rest relaxed roughly, and was then let go. Saddles were sought freely from the humps of any line that ended as asked. Of 2 starts, none gave the step's new bonds with no other change, and 1 took the etchant to another atom or bond.", "zero_point_terms": "They are harmonic, from the vibrations of 16 atoms at and around the reacting bonds, with all the others held.", "warnings": "The optimiser's points go through the program's interface for dynamics, which can warn of a trajectory's energy whenever the search jumps to an unrelated structure. A real change of electronic state at a given structure shows against its single point, and is then listed as a doubt."}, "known_errors": ["Where 17 saddles from the same search were set against experiments, mostly for small molecules on silicon and metals, r²SCAN+rVV10's energy from the gas was off by 0.38 eV on average (70% of their mean size), and too low in 16. Against seven measured activation energies of eliminations from silanes, halodisilanes and germanes in the gas, r²SCAN+rVV10 with zero-point terms was off by 0.18 eV on average (8%), and missed our mark on the changes between like reactions (0.28 eV off, or about 100% of their mean size). On those molecules ωB97M-V (7%) and CCSD(T) (5%) met our marks. The highest step of one atom's removal didn't predict the measured activation energies of eight whole etches of Si and SiO₂, and missed our mark. Three of those, all by halogens or their atoms, had a stage for which no path to a stable product was found, and the other five were off by 0.8 eV on average (about 80%).", "In a random 44 steps with a whole barrier, a harder search from another seed moved that by a mean 0.04 eV (3%), and lowered no highest saddle by over 0.05 eV, but in two it found only a barrier 0.3 or 0.5 eV (5 or 48%) higher. Of eight with a partial or stray path, it lowered one by 1.05 eV (75% of those barriers' mean). Of 11 with no barrier, it gave a saddle in one. ", "Energies are electronic ones, extrapolated to no smearing, with no zero-point, thermal or entropy terms and no spin–orbit coupling. They hold for this slab and coverage, and the slab's size wasn't varied for this case.", "A surface that earlier steps prepared may not be in its lowest form. ", "The earlier steps leave the group in a pit, where its neighbours' new atoms can press on it, and its leaving relieves that strain. "], "doubts": ["In this step both of the molecule's halves form new bonds. A step in which one atom is taken and the rest escapes as a radical wasn't searched, and may be easier."], "reacting_bonds": {"mechanism_searched": "The reacting Ge atom gains Br, and the Ge atom from which it parts gains Br.", "where_the_product's_search_began": "directly", "bonds_to_form": ["Ge46–Br77", "Ge37–Br78"], "bonds_to_break": ["Br77–Br78", "Ge46–Ge37"]}, "outcome": "No path for this step was found, so the barrier is unknown. The search ended thus: “A fragment took another site first.” The product is the lowest that a separate search with the potential found, relaxed by DFT.", "values": [{"quantity": "barrier", "definition": "No path was found.", "eV": null}, {"quantity": "adsorption energy", "definition": "The energy of the adsorbed complex less that of the reactants apart. It's negative where the gas binds, before it reacts. Only places near the reacting sites were searched.", "eV": {"r²SCAN+rVV10": -0.48, "HSE06-D3(BJ)": -0.52, "rev-vdW-DF2": -0.49, "RPBE": 0.12}, "agreement": "The slab's 3 methods with dispersion agree on the sign, and span 0.04 eV, or 8% of r²SCAN+rVV10's value. RPBE, without dispersion, has the opposite sign to r²SCAN+rVV10.", "zero_point_term_to_add_eV": {"r²SCAN+rVV10": 0.01}}, {"quantity": "reaction energy", "definition": "The energy of the products apart less that of the reactants apart. It's negative where the step releases energy.", "eV": {"r²SCAN+rVV10": -1.84, "HSE06-D3(BJ)": -1.58, "rev-vdW-DF2": -1.59, "RPBE": -2.17}, "agreement": "The slab's 3 methods with dispersion agree on the sign, and span 0.26 eV, or 14% of r²SCAN+rVV10's value. RPBE, without dispersion, has the same sign as r²SCAN+rVV10.", "zero_point_term_to_add_eV": {"r²SCAN+rVV10": 0.01}}], "states": {"about": "All of these are r²SCAN+rVV10's, unless a key names another method. An atom's number is its place in the cell, and a bonded neighbour is any atom within about 1.3 times the sum of the covalent radii, which at a saddle can be a mere contact. Energies count from the surface before the step, with any arriving gas far away. Stiff vibrations are the harmonic ones above 1300 cm⁻¹, of the atoms around the reacting bonds alone. Bader's charges are left out where their basins were doubtful, and on a slab with covalent bonds between like atoms, where their signs can mislead. Löwdin's are on another scale, and are too positive by the electrons that their orbitals miss, as their mean shows. A slab's gap and edges are those of the whole thin slab at its k-points, surface states and underside included, so they aren't the material's own. Those points omit Γ, so they can overstate even the slab's gap, and serve only to compare states. Where a molecule has no bound empty level, its LUMO is a state of its box. The dipole is the whole cell's, and is positive where its positive end is on top.", "in_order": [{"state": "the surface before the step", "is": "a minimum", "lengths_Å": {"Ge46–Ge37": 2.59}, "stiff_vibrations_per_cm": [2086, 2092, 2097], "bonded_neighbours_Å": {"Ge37": "Ge47 2.44, Ge52 2.44, Ge28 2.59, Ge46 2.59", "Ge46": "Br72 2.33, Br75 2.33, Br73 2.35, Ge37 2.59"}, "loewdin_charges_e": {"Ge37": 0.04, "Ge46": 0.53, "mean of all atoms": 0.03}, "gap_eV": {"r²SCAN+rVV10": 0.93, "HSE06-D3(BJ)": 1.34}, "band_edges_from_the_vacuum_eV": {"r²SCAN+rVV10": {"highest_filled": -5.38, "lowest_empty": -4.45}, "HSE06-D3(BJ)": {"highest_filled": -5.57, "lowest_empty": -4.23}}, "dipole_e_Å": -0.45}, {"state": "the arriving gas", "is": "a molecule of Br₂", "lengths_Å": {"Br77–Br78": 2.29}, "bonded_neighbours_Å": {"Br77": "Br78 2.29", "Br78": "Br77 2.29"}, "loewdin_charges_e": {"Br77": 0.03, "Br78": 0.03, "mean of all atoms": 0.03}, "homo_lumo_gap_eV": {"r²SCAN+rVV10": 2.65, "HSE06-D3(BJ)": 3.71}}, {"state": "the adsorbed complex", "is": "a minimum off the path, the lowest that was found with the gas whole, which may lie at another site", "energy_eV": -0.48, "lengths_Å": {"Br77–Br78": 2.35, "Br78–Br73": 2.99, "Br78–H67": 2.95}, "stiff_vibrations_per_cm": [2073, 2109, 2131], "bonded_neighbours_Å": {"H67": "Ge50 1.53", "Br73": "Ge46 2.40", "Br77": "Br78 2.35", "Br78": "Br77 2.35"}, "loewdin_charges_e": {"H67": 0.0, "Br73": -0.14, "Br77": -0.07, "Br78": 0.02, "mean of all atoms": 0.03}, "gap_eV": {"r²SCAN+rVV10": 0.8, "HSE06-D3(BJ)": 1.2}, "dipole_e_Å": -0.56}, {"state": "the surface after the step", "is": "a minimum", "lengths_Å": {"Ge37–Br78": 2.43}, "stiff_vibrations_per_cm": [2055, 2064, 2066], "bonded_neighbours_Å": {"Ge37": "Ge47 2.42, Ge52 2.42, Ge28 2.57, Br78 2.43", "Br78": "Ge37 2.43"}, "loewdin_charges_e": {"Ge37": 0.22, "Br78": -0.24, "mean of all atoms": 0.03}, "gap_eV": {"r²SCAN+rVV10": 1.35, "HSE06-D3(BJ)": 1.76}, "band_edges_from_the_vacuum_eV": {"r²SCAN+rVV10": {"highest_filled": -4.95, "lowest_empty": -3.6}, "HSE06-D3(BJ)": {"highest_filled": -5.12, "lowest_empty": -3.37}}, "dipole_e_Å": -0.15}, {"state": "the leaving gas", "is": "a molecule of GeBr₄", "lengths_Å": {"Ge46–Br77": 2.28}, "bonded_neighbours_Å": {"Ge46": "Br73 2.28, Br72 2.28, Br77 2.28, Br75 2.28", "Br77": "Ge46 2.28"}, "loewdin_charges_e": {"Ge46": 0.79, "Br77": -0.13, "mean of all atoms": 0.05}, "homo_lumo_gap_eV": {"r²SCAN+rVV10": 4.02, "HSE06-D3(BJ)": 4.9}}]}, "structures": {"about": "Positions in Å of the reacting groups and the atoms that hold them, with the vacuum along +z. The minima and saddles are r²SCAN+rVV10's. The slab is periodic in its plane, so two bonded atoms may be printed a cell apart.", "the surface before the step": "Ge28 2.07 8.04 11.78; Ge37 1.82 8.19 14.35; Ge46 2.80 7.61 16.69; Ge47 1.95 10.58 14.87; Ge52 -0.18 6.89 14.88; Br72 2.84 5.45 17.54; Br73 1.19 8.62 18.08; Br75 4.80 8.45 17.53", "the surface after the step": "Ge28 2.08 8.03 11.76; Ge37 1.78 8.21 14.30; Ge47 1.90 10.55 14.88; Ge52 -0.19 6.93 14.88; Br78 3.01 7.50 16.28"}, "run_times": ["r²SCAN+rVV10 relaxation, with the learned potential PET-MAD choosing the steps, 22 runs (72 to 78 atoms): 45 to 484 s each on 16 vCPUs (AMD EPYC, AMD EPYC 9755, Intel Xeon, Intel Xeon 6975P-C).", "r²SCAN+rVV10 single point, with a search for lower electronic states, 31 runs (72 to 78 atoms): 125 to 887 s each on 16 vCPUs (AMD EPYC, AMD EPYC 9755, Intel Xeon, Intel Xeon 6975P-C).", "search for the lowest product with the learned potential PET-MAD and D3(BJ), 4 runs (74 to 78 atoms): 111 to 303 s each on 16 vCPUs (AMD EPYC).", "r²SCAN+rVV10 relaxation of a molecule in the DFT code, with the learned potential PET-MAD choosing the steps, 4 runs (2 to 5 atoms): 9 to 48 s each on 8 vCPUs (AMD EPYC, Intel Xeon).", "r²SCAN+rVV10 single point of a molecule in the DFT code, with a search for lower electronic states, 4 runs (2 to 5 atoms): 12 to 76 s each on 8 vCPUs (AMD EPYC, Intel Xeon).", "relaxations with the learned potential PET-MAD and D3(BJ) (76 atoms): 110 s on 8 vCPUs (AMD EPYC).", "search for the step's paths with the learned potential PET-MAD and D3(BJ), 3 runs (78 atoms): 3,742 to 5,080 s each on 16 vCPUs (AMD EPYC).", "starts for a second search with the learned potential PET-MAD and D3(BJ), 3 runs (78 atoms): 200 to 288 s each on 8 vCPUs (AMD EPYC).", "searches for saddles and their ends with a learned potential, and not DFT, 3 runs (78 atoms): 18 to 113 s each on one shared H100.", "single points on a second search's paths with the learned potential PET-MAD and D3(BJ), 2 runs (78 atoms): 48 to 129 s each on 4 vCPUs (AMD EPYC, Intel Xeon).", "r²SCAN+rVV10 search for saddles and their ends in the DFT code, with the learned potential PET-MAD choosing the steps, 3 runs (78 atoms): 2,462 to 12,247 s each on 16 vCPUs (AMD EPYC, Intel Xeon).", "first guesses at the step's saddles with the learned potential PET-MAD and D3(BJ) (78 atoms): 363 s on 16 vCPUs (AMD EPYC).", "relaxations with a learned potential, and not DFT (73 atoms): 13 s on one shared H100.", "checks of the proposed structures with the learned potential PET-MAD and D3(BJ) (78 atoms): 48 s on 8 vCPUs (AMD EPYC).", "rev-vdW-DF2 single point of a molecule in the DFT code, with a search for lower electronic states, 2 runs (2 to 5 atoms): 9 to 54 s each on 8 vCPUs (AMD EPYC, Intel Xeon).", "RPBE single point of a molecule in the DFT code, with a search for lower electronic states, 2 runs (2 to 5 atoms): 5 to 29 s each on 8 vCPUs (AMD EPYC, Intel Xeon).", "HSE06-D3(BJ) single point of a molecule in the DFT code, with a search for lower electronic states, 2 runs (2 to 5 atoms): 8 to 79 s each on 8 vCPUs (AMD EPYC, Intel Xeon).", "rev-vdW-DF2 single point, with a search for lower electronic states, 6 runs (73 to 78 atoms): 112 to 225 s each on 16 vCPUs (AMD EPYC, AMD EPYC 9755, Intel Xeon).", "RPBE single point, with a search for lower electronic states, 6 runs (73 to 78 atoms): 99 to 193 s each on 16 vCPUs (AMD EPYC, AMD EPYC 9755, Intel Xeon).", "HSE06-D3(BJ) single point, with a search for lower electronic states, 6 runs (73 to 78 atoms): 21 to 27 s each on one H100.", "r²SCAN+rVV10 force constants by finite differences in the DFT code, 12 runs (73 to 78 atoms): 1,540 to 6,880 s each on 16 vCPUs (AMD EPYC 9755, Intel Xeon 6975P-C, Intel Xeon Platinum 8488C).", "r²SCAN+rVV10 force constants by finite differences in the DFT code, 2 runs (2 to 5 atoms): 21 to 158 s each on 8 vCPUs (AMD EPYC, Intel Xeon).", "rev-vdW-DF2 single points on 3 structures in the DFT code, with a search for lower electronic states, 2 runs (78 atoms): 317 to 1,571 s each on 16 vCPUs (AMD EPYC, Intel Xeon Platinum 8375C).", "RPBE single points on 3 structures in the DFT code, with a search for lower electronic states, 2 runs (78 atoms): 288 to 634 s each on 16 vCPUs (AMD EPYC, Intel Xeon 6975P-C).", "HSE06-D3(BJ) single points on 3 structures in the DFT code, with a search for lower electronic states, 2 runs (78 atoms): 71 to 77 s each on one H100.", "search for open lines to the bond with the learned potential PET-MAD and D3(BJ) (78 atoms): 629 s on 16 vCPUs (AMD EPYC).", "r²SCAN+rVV10 search for a direct attack in the DFT code, with the learned potential PET-MAD choosing the steps, 4 runs (78 atoms): 839 to 1,642 s each on 16 vCPUs (AMD EPYC, AMD EPYC 9755, Intel Xeon, Intel Xeon 6975P-C)."]}